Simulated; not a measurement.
{"formula": "GeV2O6", "space_group": "P-1", "property": "surface energy and work function", "of": {"face": "(0 0 1)", "termination": "O, with V at 0.95 Å beneath it as cut"}, "method": {"name": "r²SCAN on a slab", "program": "dft", "known_error": "In our r²SCAN tests on four faces of Fe and Ni, work functions were 0.25 to 1.0 eV too low, and Fe's mean surface energy matched measurement; other magnets' are untested."}, "notes": ["The slab was started in the crystal's magnetic order, and no other was tried at the face.", "The surface stress is rough: in our test on one face of a metal, it went from 0.8 to 1.9 N/m with the mesh and the thickness.", "The moments are sizes, for each element's outermost atoms, however deep those lie. Each is within a sphere whose radius is about 0.4 of its atom's shortest bond, so a change in that bond at the face changes the value by that alone.", "The cut breaks 15.0 V–O (2.03 Å) bonds per nm², for the two new faces together.", "The slab's atoms weren't shaken in DFT, so any distortion that orders the orbitals at the face may have been missed. In our tests with a U on six faces whose ions have a choice of orbitals, shaking lowered two surface energies, by 12 and 23%.", "The slab is bare and stoichiometric. A learned potential (PET-OMat) chose its cut and starting positions, from which r²SCAN relaxed it. A reconstruction may have been missed, and no other thickness was tried.", "The remaining notes are on the crystal's structure and ground state.", "Without a U, r²SCAN can turn an insulating oxide or halide with moments into a metal.", "r²SCAN can give a metal moments that are too large, or that the real one lacks, and can choose the wrong order."], "caution": "Some of these results are doubtful; see the notes after them.", "structure": {"cell": {"a": 2.866, "b": 4.649, "c": 7.067, "alpha": 86.56, "beta": 80.38, "gamma": 88.67}, "sites": [["Ge", "1a", 0, 0, 0], ["V", "2i", 0.3303, 0.4641, 0.3146], ["O", "2i", 0.0685, 0.3144, 0.8115], ["O", "2i", 0.2276, 0.7057, 0.5481], ["O", "2i", 0.4409, 0.1712, 0.127]], "relaxed_in": "r²SCAN", "starting_structure": "a calculated one from the Alexandria database", "slab": {"atoms": 18, "thickness_A": 13.9, "surface_cell": {"a": 2.87, "b": 4.65, "gamma": 88.7}}}, "values": {"surface_energy_J_per_m2": 0.64, "work_function_eV": 5.95, "tensile_surface_stress_averaged_over_directions_N_per_m": 0.9, "outer_atoms_move_out_from_slab_middle_A": {"O": -0.01}, "moment_within_spheres_of_topmost_atoms_μB": {"V": 0.72}, "their_moment_within_spheres_in_the_crystal_μB": {"V": 0.8}}, "ground_state": {"method": "r²SCAN", "program": "dft", "energy_above_hull_meV_per_atom": 73, "magnetic_order": "ferromagnetic", "kind_of_order_is_decided_in_this_method": false}, "notes_on_the_results": {"notes": ["In r²SCAN+U (U = 1 eV on V) the crystal has a gap of 0.45 eV. Here it's relaxed and cut without the U, which our slabs keep only for closed shells, or for magnets with a clear gap. The slab's d or f electrons may still have settled in other orbitals than the crystal's, which isn't checked directly.", "The remaining notes are on the crystal's structure and ground state.", "The magnetic order is undecided, since the lowest states are too close to rank with confidence."]}, "run_times": {"this_property": ["The learned potential PET-OMat, first guess at the structure, which DFT may not use (9 atoms): 8 s on 4 vCPUs (AMD EPYC).", "The learned potential PET-OMat, screening and relaxations of candidate slabs, 3 runs (at most 96 atoms): from 55 s (1 face) to 3.3 min (15 faces) on 16 vCPUs, summing to 5.9 min.", "r²SCAN relaxation in a fixed cell (27 atoms, 65 k-points, spin-polarised, cell with vacuum, 7 steps): 92 s on 16 vCPUs (AMD EPYC).", "r²SCAN single point, 2 runs (spin-polarised): 68 s (9 atoms, 2,394 k-points) and 91 s (27 atoms, 133 k-points, cell with vacuum) on 16 vCPUs (AMD EPYC).", "r²SCAN single point (9 atoms, 2,128 k-points, spin-polarised): 5 s on one H100 GPU.", "r²SCAN relaxation in a fixed cell, 2 runs (spin-polarised, cell with vacuum): 67 s (18 atoms, 104 k-points, 7 steps) and 2.3 min (27 atoms, 78 k-points, 12 steps) on 16 vCPUs.", "r²SCAN single point, 3 runs (spin-polarised): from 34 s (9 atoms, 2,280 k-points) to 4.8 min (27 atoms, 152 k-points, cell with vacuum) on 16 vCPUs, summing to 6.7 min.", "Together these used 5.4 vCPU-hours and 5 s of an H100.", "These runs were for 3 cuts of its faces together."]}}